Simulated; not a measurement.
{"formula": "La3RhAg2", "space_group": "Cmmm", "property": "optical response and colour of a metal", "method": {"name": "r²SCAN", "program": "dft", "known_error": "In our tests on 21 metals, its reflectance near 633 nm missed the measured one by 4 percentage points in the median, but by 19 to 28 in copper, TiN and AuAl₂, and in an earlier test by 38 in VN."}, "notes": ["The spectrum is that of independent particles, without local fields or spin–orbit coupling. The free electrons' damping isn't calculated, but taken as 0.1 eV. The transitions between bands are smeared by 0.1 eV, and their lifetimes, which would smooth peaks and dips, are left out.", "A reflectance is a flat surface's at normal incidence, and the colour is that of its mirror reflection in daylight. They and ε are means over polarisations. The film is free-standing and has that mean ε, and the sunlight is AM1.5G. The sphere is far smaller than the wavelength, and a value for a range is a mean over photon energy. The dip is the lowest clear local minimum from 390 to 750 nm, and its place is only rough.", "r²SCAN puts the filled d bands of Ag too high, so any transitions from them begin too low, in a true metal by some tenths of an eV. r²SCAN misplaces the f levels of La, so the transitions from or to them are unreliable.", "The lowest plasmon is taken as the first energy at which ε₁ rises through zero with an ε₂ under 2, or under 5 if that zero is sharp. The strongest peak of energy loss can lie far higher. Over 8 eV ε₁ often grazes zero, so the plasmon can be many eV wide, and another zero could have counted. Its energy hasn't been tested against measurement."], "values": {"unscreened_plasma_energy_of_free_electrons_eV": 3.52, "least_unscreened_plasma_energy_over_polarisations_eV": 3.16, "polarisation_of_plasmon_and_onset": "along a", "lowest_plasmon_eV": 10.85, "interband_onset_eV": null, "reflectance_percent": {"450 nm": 51, "550 nm": 53, "633 nm": 48, "650 nm": 48}, "permittivity_at_633_nm": {"ε1": 2.3, "ε2": 16}, "dip_in_reflectance": {"wavelength_nm": 720, "reflectance_percent": 48}, "interband_ε2": {"0.5 eV": 68, "0.75 eV": 37, "1 eV": 23, "1.25 eV": 16, "1.5 eV": 14, "2 eV": 16, "3 eV": 11, "5 eV": 6.4}, "colour_CIELAB": {"L*": 77, "a*": -5, "b*": 1, "C*": 5}, "sunlight_absorbed_by_an_opaque_piece_percent": 43, "daylight_through_a_10_nm_film_percent": 25, "width_of_hyperbolic_range_eV": 0.0, "absorption_of_a_small_sphere_in_water_um2_per_um3": {"400 to 700 nm": 18, "700 to 1350 nm": 8.0}, "mean_interband_ε2_from_800_to_2500_nm": 28}, "structure": {"cell": {"a": 5.226, "b": 15.637, "c": 7.589}, "sites": [["La", "4k", 0, 0, 0.2387], ["La", "8n", 0, 0.3205, 0.2249], ["Rh", "4i", 0, 0.1451, 0], ["Ag", "2b", 0.5, 0, 0], ["Ag", "2c", 0.5, 0, 0.5], ["Ag", "4j", 0, 0.1637, 0.5]], "relaxed_in": "r²SCAN", "starting_structure": "a calculated one from the Alexandria database"}, "ground_state": {"method": "r²SCAN", "program": "dft", "energy_above_hull_meV_per_atom": 47, "magnetic_order": "none"}, "notes_on_the_results": {"notes": ["The free electrons' plasma energy is 3.52 eV (3.9 along a, 3.2 along b and 3.4 along c). The plasmon is given for light polarised along a, where the crystal conducts best. That polarisation's ε₁ first rises through zero at 1.85 eV, but with an ε₂ of 16 that is too damped to count as a plasmon. The lowest zero that is sharp, or has little loss, is the plasmon at 10.85 eV.", "Up to 8 eV, the mean ε₂ of the transitions between bands has a local peak of 19 at 2.2 eV. For light polarised along a, the ε₂ of the transitions between bands is already over 1 at 0.3 eV, the lowest energy that is looked at, so no onset is given. A clear window, in which it stays under 1 just above the plasmon, is looked for only where the plasmon lies under 5 eV.", "At 633 nm, depending on the polarisation, it reflects 49% along a, 48% along b and 47% along c, a contrast of 2 points.", "The absorption of a small sphere of it in water has no strong, clear peak between 0.5 and 5 eV, but rises to 75 μm² per μm³ by 5 eV. The sphere's plasmon needs ε₁ near −3.5 and a small ε₂.", "From 3.67 eV to 4.15 eV, ε₁ is negative for one polarisation and positive for another, and that is the widest of several such stretches. But to count as hyperbolic it has to be larger in size than ε₂ in both, and no such range is 0.05 eV wide. Within that stretch it comes nearest at 3.80 eV, where ε is −0.70 + 8.2i along a, 0.48 + 8.8i along b and −0.90 + 8.1i along c."]}, "run_times": {"this_property": ["r²SCAN single point with independent-particle optics (12 atoms, 192 k-points, 96-point k-mesh for the optics, 259 bands, k·p interpolation between the k-points): 2.9 min on 4 vCPUs (AMD EPYC)."]}}